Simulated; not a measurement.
{"formula": "MgCdSi2P4", "space_group": "I-4", "property": "point defect", "of": {"defect": "Si on Mg's site"}, "method": {"name": "HSE06 supercell at one k-point, with the atoms held where r²SCAN left them after a search in PBEsol, and corrected for its size", "program": "VASP 6.6.1, with our DFT code for the band gap and the permittivities, and pydefect 0.10.1 for the correction", "known_error": "This sort of defect wasn't checked systematically, but donors' levels deeper than 0.1 eV were 0.3 eV from measured ones on average, and anion vacancies' 0.5 eV."}, "notes": ["Charges from +2 to −2 were calculated, in a supercell of 48 atoms whose images lie 10.4 Å apart. There, at one mean-value k-point, away from Γ, VASP relaxed 17 defect structures with PBEsol, and then, with r²SCAN, the best at each charge that the defect held. A relaxation stops, often at its first step in the second functional, once it is predicted to gain under 4 meV more in the first or 8 meV in the second, and that gain is counted. One that runs out of steps may have up to 50 meV left. The size correction (after Kumagai and Oba) uses a static permittivity of 10.9 to 11.1 by axis.", "Only the nearest neighbours are listed, so longer bonds may be left out.", "The remaining notes are on the crystal's structure and ground state.", "The gap in r²SCAN is typically 20 to 30% too narrow, by our tests."], "structure": {"cell": {"a": 5.702, "c": 10.355}, "sites": [["Mg", "2a", 0, 0, 0], ["Cd", "2c", 0, 0.5, 0.25], ["Si", "2b", 0, 0, 0.5], ["Si", "2d", 0, 0.5, 0.75], ["P", "8g", 0.2056, 0.253, 0.6231]], "relaxed_in": "r²SCAN", "starting_structure": "a calculated one from the Open Quantum Materials Database"}, "values": {"host_band_gap_eV": 2.11, "stable_charges": [2, 1, 0], "transition_levels": [{"charges": "+2/+1", "above_valence_band_eV": 1.31, "below_conduction_band_eV": 0.81}, {"charges": "+1/0", "above_valence_band_eV": 1.62, "below_conduction_band_eV": 0.49}]}, "ground_state": {"method": "r²SCAN", "program": "our DFT code", "energy_above_hull_meV_per_atom": 0, "magnetic_order": "none"}, "notes_on_the_results": {"notes": ["VASP then ran HSE06 on four of the defect's structures and on the perfect cell, with the atoms held. Those are the states that were stable in r²SCAN or might become so, and the hybrid hasn't tested any other charge. The valence-band top is the perfect cell's highest level, moved by r²SCAN's step from its k-point to the true top, and the gap of 2.1 eV is HSE06's by our DFT code.", "As the Fermi level rises through the gap, the defect's charge goes from +2 to +1, then 0. (+2/+1) lies 1.31 eV above the valence-band top and 0.81 eV below the conduction-band bottom. (+1/0) lies 1.62 eV above the valence-band top and 0.49 eV below the conduction-band bottom. No negative state was found to be stable in the gap (though the crossing (0/−1) lies only 0.39 eV inside the conduction band).", "Counting from the valence-band top, the study from r²SCAN's energies, in the same gap, has (+2/+1) at 1.25 eV; (+1/0) at 1.63 eV.", "At a charge of +2, it has 4 P at 2.35 Å, where Mg had 4 P at 2.54 Å. At a charge of +1, with one unpaired electron and 62% of the atoms' spin on one Si and two P, it has 4 P at 2.37 Å, where Mg had 4 P at 2.54 Å. At a charge of 0, it has 4 P at 2.38 to 2.43 Å, where Mg had 4 P at 2.54 Å, and lies 0.3 Å off the site."]}, "run_times": {"this_property": ["Our DFT code, r²SCAN single point (8 atoms, 4×4×4 k-mesh): 4 s on 4 vCPUs (AMD EPYC 9R05).", "Our DFT code, HSE06 single point with band energies (8 atoms, 4×4×4 k-mesh, bands at 2 k-points): 31 s on 16 vCPUs (AMD EPYC).", "Our DFT code, r²SCAN single point with band energies (8 atoms, 5×5×5 k-mesh, bands at 4 k-points): 8 s on 4 vCPUs (Intel Xeon 6975P-C).", "Our DFT code, r²SCAN DFPT Γ-point phonons, permittivity and Born charges with their ground state (8 atoms, 5×5×5 k-mesh, further k-points of its own for the field's response): 2.2 min on 4 vCPUs (Intel Xeon Platinum 8488C).", "pydefect, finite-size charge corrections, 19 runs: 2 to 3 s each on 4 vCPUs, summing to 43 s.", "Its runs, timed or not, include those on the perfect crystal, and the semilocal search for the defect's structures."]}}